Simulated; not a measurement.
{"formula": "CsRhF6", "space_group": "R-3", "property": "magnetocrystalline anisotropy and orbital moments", "method": {"name": "r²SCAN with spin–orbit coupling, in the projected form, by second variation, and then self-consistently", "program": "dft", "known_error": "Our tests hardly cover such a crystal, and so don't give its error. r²SCAN has no unique form for spins that can tilt. On 60 random magnets with small cells, in the DFT code but with older PAW data and coarser k-meshes, the spin–orbit part in its multicollinear form, which we trust less, differed from the projected form's by a median of 21%, and had the other sign for 6."}, "notes": ["These values belong to the calculated collinear order, which may well not be the real one, and another order would have others.", "With 4d and 5d ions we have set three insulators against measurements, whose sizes are uncertain by a factor of two or three. For SrRu₂O₆ and NaOsO₃ r²SCAN gave the measured easy axis, but a smaller size, by up to about five times, or fifteen with canting left out. For (NH₄)₂ReF₆, with rubidium standing in for its ammonium, it gave about twice the size that a powder's susceptibility suggests, and the other sign.", "The anisotropy is for 0 K, and includes the dipolar energy. We haven't tested the orbital moments against measurements.", "The remaining notes are on the crystal's structure and ground state.", "r²SCAN can choose the wrong magnetic order, or give one to a crystal that really has none."], "caution": "The crystal's structure or ground state is in some doubt; see the notes after the results.", "structure": {"cell": {"a": 7.808, "c": 7.922}, "sites": [["Cs", "3a", 0, 0, 0], ["Rh", "3b", 0, 0, 0.5], ["F", "18f", 0.0466, 0.2144, 0.6364]], "relaxed_in": "r²SCAN", "starting_structure": "a guess, made by putting other elements into another crystal's structure, and relaxing or resizing it with learned potentials"}, "values": {"anisotropy_constant_MJ_per_m3": 1.35, "anisotropy_energy_meV_per_magnetic_atom": 1.2, "easy_axis": "[1 0.79 −0.54]", "hard_axis": "[0.66 0.55 1]", "direction_is_clear_of_the_known_error": null, "orbital_moments_μB": {"spins along [1 0.79 −0.54]": {"Rh": 0.141, "F": 0.016}, "spins along [−0.51 1 −0.03]": {"Rh": 0.14, "F": 0.013}}}, "ground_state": {"method": "r²SCAN", "program": "dft", "energy_above_hull_meV_per_atom": 0, "magnetic_order": "antiferromagnetic"}, "notes_on_the_results": {"notes": ["In the calculated order, spins are opposed in 2/3 of the Rh–Rh pairs at 5.22 Å and in 2/3 at 6.94 Å. The real crystal's pattern can be another.", "These values may be far off, even in sign, since it is an insulator whose Rh has 3 of one spin's d orbitals, and 1 of the other's, over 80% full. If its 4d or 5d ion has four d electrons, as its orbitals' occupations suggest, spin–orbit coupling may really cancel the moment.", "Spin–orbit coupling is added to the collinear state by second variation, and then self-consistently. In r²SCAN the spin moments within atomic spheres are Rh ±1.01; F ±0.12 and ±0.08 μB. Without spin–orbit coupling, and on a rough k-mesh, the gap is about 0.4 eV. With the coupling, the narrowest in the self-consistent runs is 0.34 eV.", "The easiest direction comes out as [1 0.79 −0.54]. Spins along [−0.51 1 −0.03] cost 1.17 meV per magnetic atom more, and along [0.66 0.55 1], the hardest, 12.02. The barrier between the first two is K = 1.35 MJ/m³. The order has less symmetry than the crystal, and this is for the domain whose spins are reversed by the shortest step along [1 2 −1] and kept by that along [211].", "In meV per magnetic atom, the energy along [−0.51 1 −0.03] less that along [1 0.79 −0.54] is made of +0.89 from spin–orbit coupling in second variation, +0.28 from making it self-consistent and +0.00 from the dipolar fields between the atoms (without a sample's shape). Half the change in each element's spin–orbit energy is Cs +0.01, Rh +0.95, F −0.06. That splits what two elements cause together equally between them, and would add up to the first part if second order were exact.", "Orbital moments are means over a site's atoms, projected on orthogonalised (Löwdin) atomic orbitals, in second variation, and positive where parallel to the atom's spin.", "The dipolar part is summed over the spin density of the run without spin–orbit coupling. It leaves out each atom's field on itself, taking an atom to be all the points that lie nearest to it.", "In its projected form, r²SCAN sees the spin density only along the direction that is being tested, so a tilt of the spins away from that direction has no exchange field.", "The finest k-mesh has 480 points, with a smearing of 0.05 eV. The directions are compared by their free energies at that smearing. The PAW data and the cutoff, of 627 eV, are the defaults of the DFT code.", "The remaining notes are on the crystal's structure and ground state.", "The pattern of the opposed spins is in doubt, since the order that was lowest in rougher runs seems to lack a change of structure by which the ground state gained.", "In its magnetic order, a distortion strains the crystal by up to 1.4% and shifts atoms by up to 0.05 Å, which is averaged out in the structure that is given.", "Without a U, the gap in r²SCAN of a compound with moments on an open d shell can be several times too narrow.", "The ground state leaves out spin–orbit coupling, which is strong on Rh, and can change or remove the moments, and with them the order and any gap."]}, "run_times": {"this_property": ["r²SCAN single point (16 atoms, 60 k-points, spin-polarised): 9 s on 16 vCPUs (Intel Xeon).", "NumPy and SciPy, dipolar sum over the spin density: 3 s on 16 vCPUs (Intel Xeon).", "r²SCAN single point with force-theorem magnetic anisotropy, continued from the converged state (16 atoms, 60 k-points, 480-point k-mesh for the non-self-consistent bands, spin-polarised): 1.9 min on 16 vCPUs (Intel Xeon).", "r²SCAN+SOC single point, 6 runs (16 atoms, 480 k-points, non-collinear): 4.9 to 6.6 min each on 16 vCPUs (Intel Xeon), summing to 32 min.", "Together these used 9.2 vCPU-hours."]}}